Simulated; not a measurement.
{"formula": "Sr4PbPt4O11", "space_group": "P-1", "property": "refractive index and optical absorption", "method": {"name": "r²SCAN by independent particles, moved to HSE06's gap, without excitons, local fields, phonons or spin–orbit coupling", "program": "dft", "known_error": "In our tests on 54 crystals with direct gaps over 1.2 eV, it missed the refractive index measured below the gap by 3% on average, while Abbe numbers were about a quarter too high, and absorption near the edge was often only half the measured."}, "notes": ["The onsets share the error of HSE06's gap. We have no test on such crystals, and in our tests on nine compounds of Pd, Pt or Ir without moments, none an oxide, fluoride or chloride, HSE06 missed the measured gap by 0.3 eV on average, either way."], "caution": "Some of these results are doubtful; see the notes after them.", "structure": {"cell": {"a": 5.691, "b": 9.992, "c": 10.098, "alpha": 89.53, "beta": 89.72, "gamma": 89.87}, "sites": [["Sr", "2i", 0.2494, 0.0338, 0.1268], ["Sr", "2i", 0.2504, 0.3753, 0.0473], ["Sr", "2i", 0.2512, 0.1151, 0.4835], ["Sr", "2i", 0.2511, 0.4659, 0.3944], ["Pb", "2i", 0.2161, 0.7548, 0.7285], ["Pt", "2i", 0.2486, 0.7932, 0.3539], ["Pt", "2i", 0.2499, 0.7022, 0.1071], ["Pt", "2i", 0.251, 0.128, 0.8163], ["Pt", "2i", 0.2505, 0.3766, 0.7228], ["O", "2i", 0, 0.9312, 0.3098], ["O", "2i", 0.001, 0.167, 0.9551], ["O", "2i", 0.0055, 0.5614, 0.1495], ["O", "2i", 0.0122, 0.3298, 0.5854], ["O", "2i", 0.1748, 0.2478, 0.2649], ["O", "2i", 0.2465, 0.8668, 0.5356], ["O", "2i", 0.2513, 0.5548, 0.6338], ["O", "2i", 0.488, 0.3281, 0.584], ["O", "2i", 0.4917, 0.5602, 0.1523], ["O", "2i", 0.4952, 0.9325, 0.31], ["O", "2i", 0.4971, 0.168, 0.9556]], "relaxed_in": "r²SCAN", "starting_structure": "a calculated one from the Materials Project"}, "values": {"refractive_index_at_long_wavelengths": 2.5, "electronic_permittivity": 6.23, "refractive_index_at_589_nm": 2.77, "refractive_index_at_589_nm_by_polarisation": {"at 44° from a": 2.74, "at 46° from a": 2.75, "at 27° from c": 2.81}, "birefringence_at_long_wavelengths": 0.048, "birefringence_at_589_nm": 0.074, "abbe_number": null, "onset_of_direct_absorption_at_1_per_μm_eV": 2.22, "onset_above_band_gap_eV": 0.43, "onset_of_direct_absorption_at_10_per_μm_eV": 2.78, "direct_absorption_at_589_nm_per_μm": 0.57, "efficiency_of_an_ideal_solar_cell_0.5_μm_thick_by_direct_absorption_percent": 16.6}, "ground_state": {"method": "r²SCAN", "program": "dft", "energy_above_hull_meV_per_atom": 0, "magnetic_order": "none"}, "notes_on_the_results": {"notes": ["Every transition is moved up by 1.04 eV, which makes the least direct gap 1.81 eV, as in HSE06. That is also its band gap, to within 0.02 eV.", "The transition across r²SCAN's least direct gap, at Γ, is forbidden or nearly so: its Kane energy 2|p|²/m is under 0.01 eV. The first transition at that point whose mean Kane energy is 1 eV or more lies 1.78 eV higher.", "Direct absorption that is under 1 per μm, but can still matter in a thick piece, begins at the least direct gap of 1.81 eV.", "Some polarisation reaches 1 per μm at 2.12 eV, and at 2.36 eV all of them do, a spread of 0.24 eV. The first polarisation lies nearly perpendicular to the ab plane and the last along a, 89° apart.", "Up to 9 eV, the mean ε₂, smoothed by 0.1 eV, has peaks of 3.9 at 3.0 eV, 6.9 at 4.8 eV and 6.1 at 7.1 eV.", "Light of 589 nm lies above the direct gap, so the index there is the real part of a complex one, which we haven't tested and which can change fast with the wavelength. The mean index rises by 0.2343 from 656 to 486 nm, for an Abbe number of 7.6, which doesn't count, since the crystal absorbs at or near those wavelengths.", "Sunlight (AM1.5G) offers 19.7 mA/cm² above the band gap of 1.80 eV, of which a film 500 nm thick on a mirror, with no reflection at its front, absorbs 12.1. With only the radiative loss of a perfect absorber with that gap, a film's efficiency would be 16.6%. That is as uncertain as the absorption near the edge.", "The shift exceeds the gap that it corrects, so the strength of the absorption near the edge is uncertain. If p, d or f levels of Pb and Pt form a band edge, spin–orbit coupling mixes them, which can brighten a weak or forbidden transition, though not one that parity forbids, and can shrink the spread between polarisations.", "Spin–orbit coupling, which is left out, narrows the least direct gap by 0.12 eV, and may move the onsets by as much.", "The remaining notes are on the crystal's structure and ground state.", "The ground state's band edges weren't searched for again with spin–orbit coupling, so its gap with that may be too wide.", "In our tests on compounds of Rh, Ir, Pd, Pt or Au with oxygen or a halogen, so narrow a gap in r²SCAN was typically 45 to 65% narrower than HSE06's, which may itself be too wide."]}, "run_times": {"this_property": ["HSE06 single point with band energies (40 atoms, 20 k-points, bands at 8 k-points): 49 s on 32 vCPUs (AMD EPYC).", "r²SCAN single point with independent-particle optics (40 atoms, 54 k-points, 394 bands, k·p interpolation between the k-points): 2.1 min on 16 vCPUs (AMD EPYC).", "r²SCAN single point with independent-particle optics (40 atoms, 54 k-points, 1 k-point for the optics, 132 empty bands): 62 s on 16 vCPUs (AMD EPYC).", "Together these used 77 vCPU-minutes."]}}